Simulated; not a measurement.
{"formula": "Rb3AuSn4", "space_group": "Pmmn", "property": "Mössbauer parameters", "of": {"nucleus": "197Au"}, "method": {"name": "r²SCAN", "program": "dft", "known_error": "Those of linear gold(I) were 11 to 38% too small, and those of square-planar gold(III) up to 1.9 mm/s off, most of all where the measured one is near zero."}, "notes": ["Spin–orbit coupling is left out, which can move the gradients at and beside Au and Sn. In our tests it moved some heavy elements' by next to nothing, and Bi's in Bi₂Se₃ by over half.", "The line was fitted to shifts from −1.47 to +2.45 mm/s, so one outside that range may be further off.", "The remaining notes are on the crystal's structure and ground state.", "In an intermetallic compound, boride, carbide or silicide of a transition metal, the gap in r²SCAN can be too wide as well as too narrow."], "structure": {"origin_choice": 2, "cell": {"a": 7.263, "b": 13.219, "c": 6.625}, "sites": [["Rb", "2a", 0.25, 0.25, 0.0577], ["Rb", "4e", 0.25, 0.0075, 0.669], ["Au", "2b", 0.25, 0.75, 0.8137], ["Sn", "4e", 0.25, 0.6328, 0.1658], ["Sn", "4f", 0.5358, 0.25, 0.5394]], "relaxed_in": "r²SCAN", "starting_structure": "a calculated one from the Materials Project"}, "values": {"sites": {"Au": {"isomer_shift_mm_per_s": null, "quadrupole_splitting_mm_per_s": -4.32, "Vzz_1e21_V_per_m2": -40.6, "asymmetry": 0.15, "Vzz_axis": "along c"}}}, "ground_state": {"method": "r²SCAN", "program": "dft", "energy_above_hull_meV_per_atom": 0, "magnetic_order": "none"}, "notes_on_the_results": {"notes": ["The parameters are for atoms at rest. Velocities are for the γ ray of 77.3 keV. The splitting has the sign of eQVzz, for the ground level's tabulated quadrupole moment Q of +547 mb (Stone, IAEA, INDC(NDS)-0833, 2021).", "At Au the isomer shift comes out as +3.60 mm/s.", "By Löwdin's projections in the DFT code, Au's d orbitals hold 9.74 electrons, and dxy + dx²−y² − (dxz + dyz)/2 − dz² is +0.11, with z along the axis of Vzz. These counts move charge from anions to cations, so they compare only between sites with like neighbours, and to about 0.03 electron. A positive imbalance makes Vzz more positive, but uneven p orbitals, which aren't counted, often outweigh it.", "The isomer shift is against a source in Pt, from the density at the nucleus by a straight line that is fitted to the measured shifts of 12 sites. It misses those by nearly a fifth of their range, so the shift isn't given as a value."]}, "run_times": {"this_property": ["r²SCAN single point with electric field gradients (16 atoms, 64 k-points): 63 s on 4 vCPUs (Intel Xeon).", "r²SCAN single point (16 atoms, 64 k-points): 70 s on 4 vCPUs (AMD EPYC).", "Together these used 8.9 vCPU-minutes."]}}